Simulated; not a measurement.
{"formula": "Mn3Ru3ZnP4", "space_group": "P-6m2", "property": "surface energy and work function", "of": {"face": "(1 1 -2 0)", "termination": "P, with Ru at 0.22 Å beneath it as cut"}, "method": {"name": "r²SCAN on a slab", "program": "dft", "known_error": "In our r²SCAN tests on four faces of Fe and Ni, work functions were 0.25 to 1.0 eV too low, and Fe's mean surface energy matched measurement; other magnets' are untested."}, "notes": ["The slab was started in the crystal's magnetic order, and no other was tried at the face.", "The surface stress is rough: in our test on one face of a metal, it went from 0.8 to 1.9 N/m with the mesh and the thickness.", "The moments are sizes, for each element's outermost atoms, however deep those lie. Each is within a sphere whose radius is about 0.4 of its atom's shortest bond, so a change in that bond at the face changes the value by that alone.", "The cut parts a slightly buckled plane of atoms, and a face that ends in the whole plane can have very different values.", "The slab is bare and stoichiometric. A learned potential (PET-OMat) chose its cut and starting positions, from which r²SCAN relaxed it. A reconstruction may have been missed, and no other thickness was tried.", "The remaining notes are on the crystal's structure and ground state.", "r²SCAN can give a metal moments that are too large, or that the real one lacks, and can choose the wrong order."], "values": {"surface_energy_J_per_m2": 1.65, "work_function_eV": 4.37, "tensile_surface_stress_averaged_over_directions_N_per_m": 2.9, "outer_atoms_move_out_from_slab_middle_A": {"P": -0.02}, "moment_within_spheres_of_topmost_atoms_μB": {"Mn": 3.41}, "their_moment_within_spheres_in_the_crystal_μB": {"Mn": 3.1}}, "structure": {"cell": {"a": 7.172, "c": 3.29}, "sites": [["Mn", "3j", 0.5433, 0.4567, 0], ["Ru", "3k", 0.1959, 0.8041, 0.5], ["Zn", "1a", 0, 0, 0], ["P", "1c", "1/3", "2/3", 0], ["P", "3k", 0.8244, 0.1756, 0.5]], "relaxed_in": "r²SCAN", "starting_structure": "a calculated one from the Open Quantum Materials Database", "slab": {"atoms": 66, "thickness_A": 10.8, "surface_cell": {"a": 6.58, "b": 12.42, "gamma": 90.0}}}, "ground_state": {"method": "r²SCAN", "program": "dft", "energy_above_hull_meV_per_atom": 67, "magnetic_order": "antiferromagnetic"}, "notes_on_the_results": {"notes": ["The cut breaks 19.6 Mn–Ru (2.82 Å), 9.8 Ru–P (2.32 Å), 9.8 Ru–Zn (2.94 Å), 9.8 Zn–P (2.73 Å) and 4.9 Mn–P (2.61 Å) bonds per nm², for the two new faces together."]}, "run_times": {"this_property": ["The learned potential PET-OMat, first guess at the structure, which DFT may not use (22 atoms): 9 s on 4 vCPUs (AMD EPYC).", "The learned potential PET-OMat, screening and relaxations of candidate slabs, 4 runs: from 40 s (at most 96 atoms, 1 face) to 3.2 min (at most 96 atoms, 5 faces) on 16 vCPUs, summing to 6.1 min.", "r²SCAN relaxation in a fixed cell, 4 runs (spin-polarised, cell with vacuum): from 2.1 min (44 atoms, 36 k-points, 6 steps) to 3.8 min (66 atoms, 18 k-points, 6 steps) on 16 vCPUs (Intel Xeon), summing to 12 min.", "r²SCAN single point, 7 runs (spin-polarised): from 30 s (22 atoms, 640 k-points) to 8.2 min (66 atoms, 45 k-points, cell with vacuum) on 16 vCPUs, summing to 20 min.", "Together these used 10 vCPU-hours.", "These runs were for 4 cuts of its faces together."]}}